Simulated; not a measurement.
{"formula": "C10H6CaN4O4", "space_group": "I4_1/amd", "property": "lattice thermal conductivity", "of": {"temperature_K": 300}, "method": {"name": "the phonons' Boltzmann equation with three-phonon, four-phonon and isotope scattering, and wave-like tunnelling between branches, on forces from r²SCAN+rVV10", "program": "The DFT code, phono3py 4.13 and FourPhonon 1.3, with our own scripts for the force constants", "known_error": "In our tests near 300 K, some in PBEsol, crystals that were too anharmonic for this method or had imaginary modes came out at 0.3 to 4 times the measured value."}, "notes": ["An element's sites are numbered in the order in which the structure lists them.", "Wavevectors q are in the reciprocal axes of the conventional cell.", "The remaining notes are on the crystal's structure and ground state.", "The gap in r²SCAN+rVV10 is typically 20 to 30% too narrow, by our tests."], "caution": "Some of these results are doubtful; see the notes after them.", "values": {"conductivity_W_per_m_K": null}, "structure": {"origin_choice": 2, "cell": {"a": 6.495, "c": 25.402}, "sites": [["Ca", "4a", 0, 0.75, 0.125], ["C", "8e", 0, 0.25, 0.1081], ["C", "8e", 0, 0.25, 0.168], ["C", "8e", 0, 0.25, 0.2727], ["C", "16h", 0, 0.0676, 0.2444], ["O", "16h", 0, 0.0782, 0.0857], ["N", "16h", 0, 0.0668, 0.1917], ["H", "8e", 0, 0.25, 0.3153], ["H", "16h", 0, 0.0802, 0.7358]], "relaxed_in": "r²SCAN+rVV10", "starting_structure": "a measured one from the Crystallography Open Database"}, "ground_state": {"method": "r²SCAN+rVV10", "program": "dft", "energy_above_hull_meV_per_atom": 218, "magnetic_order": "none"}, "notes_on_the_results": {"notes": ["The conductivity isn't settled, since the calculation gives its phonons a mean width of 18.4% of their frequencies, counting none as over 100%, which is too wide for the method, whose limit is 8%. That width may be the method's error, since the crystal has stiff bonds, with phonons up to 3192 cm⁻¹, and where such bonds swing, as in a molecular ion, this method can overstate four-phonon scattering. Without four-phonon scattering, whose calculated rates are unsure once they are so high, the mean width would be 4.3%. The fitted force constants give no imaginary phonon.", "Much of the heat would pass by tunnelling between modes, which this method overestimates in a crystal of weakly bound layers, chains or molecules. The solution itself came to 1.01 W/(m K), as a mean over directions. That and the figures below may be far off, and count as no values. In our tests, crystals that were too anharmonic mostly came out at 0.4 to 0.9 times their measured conductivities, but CuI at 4 times. The force constants were fitted to the forces in 28 randomly displaced supercells, with Born charges found by perturbation theory with r²SCAN.", "By direction, the solution came to 1.00 W/(m K) in the plane of a and b, and 1.03 along c. The lowest isn't settled, since much of it is tunnelling between modes, which this method overestimates across weakly bound layers or chains.", "The heat capacity is 1.67 MJ/(m³ K). In displacements as large as classical thermal motion's, the cubic forces are 12% of the harmonic ones. The strongest bonds set that figure, which says little of a loosely held atom. Over all the modes, most of which carry little heat, the phonons' widths are on average 18.4% of their frequencies, and would be 4.3% without four-phonon scattering. Four-phonon collisions make 32% of the scattering of those that carry the heat.", "Half of the heat is carried by phonons below 61 cm⁻¹, and nine tenths below 205, in a spectrum that reaches 3192 and whose widest gap runs from 1673 to 3173. Half is carried by free paths of over 2.8 nm, in modes that hold 1.1% of the heat capacity. Half is carried by phonons that are faster than 2.4 km/s, and half by those that live longer than 1.3 ps. These medians follow whichever modes still carry the heat, so more scattering can raise them.", "By frequency, in steps of 50 cm⁻¹ from zero, the shares of the heat are 32, 43, 10, 5, 4 and 2%, with 5% above 300. By branch, counted from the lowest at each wavevector, the first 6 carry 11, 15, 6, 3, 20 and 6%, and the other 144 together 40%.", "These are the 8 modes with the largest shares of the heat on this mesh of 150 wavevectors, each with its number of equivalent wavevectors, its frequency, speed and lifetime, and their joint share: branch 5 at q = (1/5, 0, 1/3), ×8, 61 cm⁻¹, 4.1 km/s, 2.3 ps, 9.4%; branch 2 at q = (1/5, 0, 0), ×4, 23 cm⁻¹, 2.6 km/s, 7.7 ps, 7.5%; branch 5 at q = (1/5, 0, 0), ×4, 60 cm⁻¹, 4.3 km/s, 2.6 ps, 7.0%; branch 6 at q = (1/5, 0, 2/3), ×8, 63 cm⁻¹, 3.9 km/s, 1.6 ps, 4.3%; branch 3 at q = (0, 0, 1/3), ×2, 23 cm⁻¹, 5.2 km/s, 7.5 ps, 4.3%; branch 2 at q = (1/5, 0, 1/3), ×8, 31 cm⁻¹, 3.4 km/s, 0.85 ps, 2.4%; branch 1 at q = (1/5, 1/5, 1/3), ×8, 36 cm⁻¹, 2.7 km/s, 1.7 ps, 2.3%; branch 1 at q = (0, 0, 1/3), ×2, 8 cm⁻¹, 1.8 km/s, 34 ps, 2.2%. The modes nearest Γ also stand for the longer waves that the mesh misses, so their shares, and those of the lowest frequencies, depend on the mesh. The four-phonon rates are sampled at random, so the lifetime and share of a mode that is scattered mostly that way can be far off.", "It would be 36% higher without four-phonon scattering, 1% higher with one isotope of each element, and the same by relaxation times. Tunnelling between modes gives 67% of it, or 0.68 W/(m K), which is left out of the shares of the heat above. Our own correction for the longest sound waves, which phono3py's mesh samples poorly, gives 4% of the conductivity. In grains of 100 nm, whose walls scatter every phonon, it is 0.98 W/(m K), or 97% as much. That includes 0.68 W/(m K) of tunnelling, which was calculated again with the walls' scattering added to the modes' widths. Of the heat in those grains, tunnelling aside, half is carried below 62 cm⁻¹ and nine tenths below 206, and the lowest three branches carry 30%. Tunnelling isn't calculated again for the mean values without four-phonon scattering and with one isotope of each element, but is held at 0.68 W/(m K).", "By the fitted force constants, the lowest optical mode at Γ is 46 cm⁻¹, moving the atoms mostly perpendicular to c, with 70% of its kinetic energy on C (37% on C4 and 29% on C3) and 11% on N; and the lowest mode of the waves that double the cell, at the zone-boundary point q = (0, 0, 1), is 19 cm⁻¹, moving the atoms mostly perpendicular to c, with 38% of its kinetic energy on C (14% on C4), 28% on O, 17% on N and 15% on Ca. Under 40 cm⁻¹ the fit can be off by tens of cm⁻¹, and can hide a weak instability. A mode can be low because its atoms are heavy, so these shares needn't show which atom is held most loosely.", "At 300 K its phonons are strongly damped. Heat then also shifts their frequencies, which is left out, and can change the value by a third or more. The widths and the four-phonon share may be too high, and the conductivity too low, since the crystal has stiff bonds, with phonons up to 3192 cm⁻¹, and where such bonds swing, as in a molecular ion, this method can overstate four-phonon scattering. Hydrogen's zero-point motion is large, and its effect on the force constants is left out. In our test, r²SCAN gave LiH 1.5 times its measured conductivity, and NaH 3 times a pressed pellet's.", "In its harmonic spectrum, by frozen waves, a mode at Γ or on the zone's boundary is too soft, beside the calculation's noise, to be sure of its frequency or that it's real."]}, "run_times": {"this_property": ["Drawing of randomly displaced supercells: 4 s on 4 vCPUs (AMD EPYC).", "r²SCAN+rVV10 single point, 32 runs: from 10 s (150 atoms, 2 k-points) to 54 s (250 atoms, 6 k-points) on 16 vCPUs, summing to 9.7 min.", "r²SCAN DFPT permittivity and Born charges with their ground state (50 atoms, 25 k-points, further k-points of its own for the field's response): 19 s on 16 vCPUs (AMD EPYC).", "phono3py and FourPhonon, phonon Boltzmann transport with three-phonon scattering and randomly sampled four-phonon processes, after a fit of force constants to given forces (50 atoms, 150 three-phonon q-points): 12 min on 16 vCPUs (AMD EPYC).", "Together these used 5.9 vCPU-hours."]}}